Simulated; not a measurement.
{"series": "Ions by the loss of CF3 from SnMeₙ(CF3), in the gas", "what_changes": "the number of Me ligands, n", "about": "These values are gathered from the members' own records, and the series may have further members that aren't given here. A pair of members is compared in the methods that have both. The methods disagree on it if two put it in opposite orders, each by more than any stated margin, and it's otherwise too close to tell if one is within that margin. Signs are counted likewise. A percentage is null where the mean size is within the margin. Agreement between methods doesn't show that they're right.", "quantities": [{"quantity": "the threshold at 0 K of dissociative attachment, with the electron on what is lost, in eV", "methods_and_checks": ["A threshold is the least energy that an electron has to bring for the parts at rest, with no barrier or resonance calculated, and a negative one means that the step gives out energy. Single points in PySCF, in a triple-zeta basis with diffuse functions (quadruple zeta for CCSD(T)), on ωB97X-D3(BJ) structures, with a shared spin–orbit shift and, unless the value is vertical, zero-point energy. A member may never have been made. Each ion has the lowest form that any start reached. Other isomers weren't searched for, and may lie lower. Thresholds of attachment aren't checked against measurements."], "members": [{"member": "e⁻ + Sn(CF3) → Sn + CF3⁻", "note": "One determinant may give only part of the spin–orbit lowering of the free Sn, so thresholds that produce it may be too high.", "ωB97M-V": 0.53, "PBE0-D3(BJ)": 0.69, "r²SCAN-D4": 0.66, "B2GP-PLYP-D3(BJ)": 0.61, "CCSD(T)": 0.53}, {"member": "e⁻ + SnMe(CF3) → SnMe + CF3⁻", "ωB97M-V": 0.69, "PBE0-D3(BJ)": 0.83, "r²SCAN-D4": 0.78, "B2GP-PLYP-D3(BJ)": 0.78, "CCSD(T)": 0.74}, {"member": "e⁻ + SnMe2(CF3) → SnMe2 + CF3⁻", "ωB97M-V": -0.06, "PBE0-D3(BJ)": 0.17, "r²SCAN-D4": 0.18, "B2GP-PLYP-D3(BJ)": -0.02, "CCSD(T)": -0.05}, {"member": "e⁻ + SnMe3(CF3) → SnMe3 + CF3⁻", "ωB97M-V": 1.29, "PBE0-D3(BJ)": 1.39, "r²SCAN-D4": 1.28, "B2GP-PLYP-D3(BJ)": 1.35}], "agreement": {"margin": 0.05, "all methods": {"on_each_member's_sign": {"agree": 3, "disagree": 1}, "on_each_pair's_order": {"agree": 6, "disagree": 0}}, "PBE0-D3(BJ) against ωB97M-V": {"on_each_member's_sign": {"agree": 3, "disagree": 1}, "on_each_pair's_order": {"agree": 6, "disagree": 0}, "mean_difference": 0.157, "mean_absolute_difference_as_percent_of_the_mean_size": 24.5, "mean_absolute_difference_in_changes_between_members_as_percent_of_their_mean_size": 9.7}, "r²SCAN-D4 against ωB97M-V": {"on_each_member's_sign": {"agree": 3, "disagree": 1}, "on_each_pair's_order": {"agree": 6, "disagree": 0}, "mean_difference": 0.113, "mean_absolute_difference_as_percent_of_the_mean_size": 18.3, "mean_absolute_difference_in_changes_between_members_as_percent_of_their_mean_size": 18.8}, "B2GP-PLYP-D3(BJ) against ωB97M-V": {"on_each_member's_sign": {"agree": 3, "disagree": 0, "too_close_to_tell": 1}, "on_each_pair's_order": {"agree": 6, "disagree": 0}, "mean_difference": 0.0675, "mean_absolute_difference_as_percent_of_the_mean_size": 10.5, "mean_absolute_difference_in_changes_between_members_as_percent_of_their_mean_size": 4.0}, "CCSD(T) against ωB97M-V": {"on_each_member's_sign": {"agree": 2, "disagree": 0, "too_close_to_tell": 1}, "on_each_pair's_order": {"agree": 3, "disagree": 0}, "mean_difference": 0.02, "mean_absolute_difference_as_percent_of_the_mean_size": 4.7, "mean_absolute_difference_in_changes_between_members_as_percent_of_their_mean_size": 6.7}}}, {"quantity": "the threshold at 0 K of dissociative ionisation, in eV", "methods_and_checks": ["A threshold is the least energy that an electron has to bring for the parts at rest, with no barrier or resonance calculated, and a negative one means that the step gives out energy. Single points in PySCF, in a triple-zeta basis with diffuse functions (quadruple zeta for CCSD(T)), on ωB97X-D3(BJ) structures, with a shared spin–orbit shift and, unless the value is vertical, zero-point energy. A member may never have been made. Each ion has the lowest form that any start reached. Other isomers weren't searched for, and may lie lower. The check that follows covers only the members that are marked as within it. On 16 measured thresholds of dissociative ionisation (of halomethanes, three hydrides and three carbonyls), ωB97M-V is off by a mean of 0.25 eV (2.1%), which passes the limit of 3% that was set beforehand, as do its trends."], "members": [{"member": "e⁻ + Sn(CF3) → Sn⁺ + CF3 + 2 e⁻", "ωB97M-V": 9.4, "PBE0-D3(BJ)": 9.34, "r²SCAN-D4": 9.42, "B2GP-PLYP-D3(BJ)": 9.33, "CCSD(T)": 9.43}, {"member": "e⁻ + SnMe(CF3) → SnMe⁺ + CF3 + 2 e⁻", "ωB97M-V": 9.25, "PBE0-D3(BJ)": 9.11, "r²SCAN-D4": 9.15, "B2GP-PLYP-D3(BJ)": 9.16, "CCSD(T)": 9.28}, {"member": "e⁻ + SnMe2(CF3) → SnMe2⁺ + CF3 + 2 e⁻", "ωB97M-V": 9.44, "PBE0-D3(BJ)": 9.23, "r²SCAN-D4": 9.25, "B2GP-PLYP-D3(BJ)": 9.3, "CCSD(T)": 9.48}, {"member": "e⁻ + SnMe3(CF3) → SnMe3⁺ + CF3 + 2 e⁻", "ωB97M-V": 9.43, "PBE0-D3(BJ)": 9.18, "r²SCAN-D4": 9.19, "B2GP-PLYP-D3(BJ)": 9.3}], "agreement": {"margin": 0.05, "all methods": {"on_each_member's_sign": {"agree": 4, "disagree": 0}, "on_each_pair's_order": {"agree": 2, "disagree": 0, "too_close_to_tell": 4}}, "PBE0-D3(BJ) against ωB97M-V": {"on_each_member's_sign": {"agree": 4, "disagree": 0}, "on_each_pair's_order": {"agree": 3, "disagree": 0, "too_close_to_tell": 3}, "mean_difference": -0.165, "mean_absolute_difference_as_percent_of_the_mean_size": 1.8, "mean_absolute_difference_in_changes_between_members_as_percent_of_their_mean_size": 106.7}, "r²SCAN-D4 against ωB97M-V": {"on_each_member's_sign": {"agree": 4, "disagree": 0}, "on_each_pair's_order": {"agree": 2, "disagree": 0, "too_close_to_tell": 4}, "mean_difference": -0.127, "mean_absolute_difference_as_percent_of_the_mean_size": 1.5, "mean_absolute_difference_in_changes_between_members_as_percent_of_their_mean_size": 145.0}, "B2GP-PLYP-D3(BJ) against ωB97M-V": {"on_each_member's_sign": {"agree": 4, "disagree": 0}, "on_each_pair's_order": {"agree": 3, "disagree": 0, "too_close_to_tell": 3}, "mean_difference": -0.107, "mean_absolute_difference_as_percent_of_the_mean_size": 1.1, "mean_absolute_difference_in_changes_between_members_as_percent_of_their_mean_size": 41.7}, "CCSD(T) against ωB97M-V": {"on_each_member's_sign": {"agree": 3, "disagree": 0}, "on_each_pair's_order": {"agree": 2, "disagree": 0, "too_close_to_tell": 1}, "mean_difference": 0.0333, "mean_absolute_difference_as_percent_of_the_mean_size": 0.4, "mean_absolute_difference_in_changes_between_members_as_percent_of_their_mean_size": 5.3}}}, {"quantity": "the threshold at 0 K of dissociative attachment, with the electron on what remains, in eV", "methods_and_checks": ["A threshold is the least energy that an electron has to bring for the parts at rest, with no barrier or resonance calculated, and a negative one means that the step gives out energy. Single points in PySCF, in a triple-zeta basis with diffuse functions (quadruple zeta for CCSD(T)), on ωB97X-D3(BJ) structures, with a shared spin–orbit shift and, unless the value is vertical, zero-point energy. A member may never have been made. Each ion has the lowest form that any start reached. Other isomers weren't searched for, and may lie lower. Thresholds of attachment aren't checked against measurements."], "members": [{"member": "e⁻ + Sn(CF3) → Sn⁻ + CF3", "ωB97M-V": 1.25, "PBE0-D3(BJ)": 0.94, "r²SCAN-D4": 0.8, "B2GP-PLYP-D3(BJ)": 1.15, "CCSD(T)": 1.06}, {"member": "e⁻ + SnMe(CF3) → SnMe⁻ + CF3", "ωB97M-V": 1.71, "PBE0-D3(BJ)": 1.39, "r²SCAN-D4": 1.24, "B2GP-PLYP-D3(BJ)": 1.59, "CCSD(T)": 1.58}, {"member": "e⁻ + SnMe2(CF3) → SnMe2⁻ + CF3", "ωB97M-V": 1.07, "PBE0-D3(BJ)": 0.88, "r²SCAN-D4": 0.81, "B2GP-PLYP-D3(BJ)": 0.93, "CCSD(T)": 0.95}, {"member": "e⁻ + SnMe3(CF3) → SnMe3⁻ + CF3", "ωB97M-V": 1.57, "PBE0-D3(BJ)": 1.41, "r²SCAN-D4": 1.27, "B2GP-PLYP-D3(BJ)": 1.44}], "agreement": {"margin": 0.05, "all methods": {"on_each_member's_sign": {"agree": 4, "disagree": 0}, "on_each_pair's_order": {"agree": 4, "disagree": 0, "too_close_to_tell": 2}}, "PBE0-D3(BJ) against ωB97M-V": {"on_each_member's_sign": {"agree": 4, "disagree": 0}, "on_each_pair's_order": {"agree": 5, "disagree": 0, "too_close_to_tell": 1}, "mean_difference": -0.245, "mean_absolute_difference_as_percent_of_the_mean_size": 17.5, "mean_absolute_difference_in_changes_between_members_as_percent_of_their_mean_size": 26.8}, "r²SCAN-D4 against ωB97M-V": {"on_each_member's_sign": {"agree": 4, "disagree": 0}, "on_each_pair's_order": {"agree": 4, "disagree": 0, "too_close_to_tell": 2}, "mean_difference": -0.37, "mean_absolute_difference_as_percent_of_the_mean_size": 26.4, "mean_absolute_difference_in_changes_between_members_as_percent_of_their_mean_size": 34.8}, "B2GP-PLYP-D3(BJ) against ωB97M-V": {"on_each_member's_sign": {"agree": 4, "disagree": 0}, "on_each_pair's_order": {"agree": 6, "disagree": 0}, "mean_difference": -0.123, "mean_absolute_difference_as_percent_of_the_mean_size": 8.8, "mean_absolute_difference_in_changes_between_members_as_percent_of_their_mean_size": 5.8}, "CCSD(T) against ωB97M-V": {"on_each_member's_sign": {"agree": 3, "disagree": 0}, "on_each_pair's_order": {"agree": 3, "disagree": 0}, "mean_difference": -0.147, "mean_absolute_difference_as_percent_of_the_mean_size": 10.9, "mean_absolute_difference_in_changes_between_members_as_percent_of_their_mean_size": 10.9}}}]}